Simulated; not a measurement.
{"material": "amorphous SiO₂/largely crystalline HfO₂ with an oxide layer of 75% Ge and 25% Gd", "family": "dipole layers between amorphous silica and largely crystalline hafnia", "design": {"dopant": "Gd", "codopant": "Ge", "share": 75}, "added_cations_1e14_per_cm2": {"Gd": 1.81, "Ge": 5.44}, "method": "Learned potentials made this structure. NEP89 quenched the two films, and PET-MAD relaxed them, and then, with every mass set to 25 u, melted the middle of the stack at 5000 K, held it at 3200 K for 4.5 ps, cooled it to 1400 K in 9 ps and then to 100 K, and relaxed it. r²SCAN in VASP at 420 eV (PAW, Γ point, dipole correction) then relaxed it for up to 12 steps, towards 0.12 eV/Å. Atoms tagged 0 stayed where the potentials put them, and those tagged 2 moved as one body. A threshold shift is the vacuum step of a blank, which is the same stack with a layer of HfO₂, less this stack's. The learned potential is poor for open 4f shells, so it melted Y in place of Gd, and only the DFT relaxation tells the two apart. There Gd is trivalent, with its 4f electrons held in the core, so their levels are left out of the gap. Our DFT code has no PAW file of Eu, Gd or Yb with 4f in the core, so VASP calculated these cells. The undoped ones are our DFT code's.", "check_against_measurements": "This method missed its check: for six elements, differences between mean shifts were 0.32 V off, where 0.25 was allowed and predicting no change gives 0.44. That supports a large change's direction, and not its size. The other quantities are unchecked. Measured with Gd alone, in other stacks: about −0.35 V from a cap of unknown dose, though +0.11 V without the gate's silicon overlayer (Caraveo-Frescas et al., Applied Physics Letters, 2012). No measured shift was compared for Ge.", "limits": "There is no silicon channel, gate metal or fixed charge, and the layer was put at the interface by hand. The potentials have no explicit long-range electrostatics. PET-MAD's energies favour large dipoles more than r²SCAN's do, so it probably exaggerates differences between layers. The slab's free faces can set its gap. The melt's height is fixed by an assumed volume for each oxide, which the added thickness mostly repeats.", "note": "This is one small glass. Its step scatters from glass to glass by 0.6 to 1.2 V, depending on the layer, so only the mean of many is a prediction. A state's shares are of its weight inside VASP's PAW spheres, and another division would give other shares.", "zero_of_the_shifts": "The blank only adds HfO₂ to HfO₂, which should shift nothing, yet its vacuum step lies 0.26 ± 0.05 V from that of the stack with no layer, for an unknown cause. So the zero of these shifts is unsure by about that much, and those from the blank were mostly more negative than the measured ones. This layer's mean shift is negative from the blank and positive from the stack with no layer, so the calculation doesn't show which way it moves a threshold.", "threshold_shift_of_all_cells_V": {"mean": -0.176, "standard_error": 0.08, "cells": 125, "mean_from_the_stack_with_no_layer": 0.092}, "r2SCAN": {"vacuum_step_hafnia_less_silica_eV": -1.459, "slab_gap_eV": 3.766, "highest_filled_state_shares": {"Si": 0.01, "O": 0.95, "Hf": 0.0, "Ge": 0.0, "Gd": 0.04}, "lowest_empty_state_shares": {"Si": 0.0, "O": 0.17, "Hf": 0.76, "Ge": 0.06, "Gd": 0.0}, "threshold_shift_V": -0.562, "largest_force_left_eV_per_angstrom": 0.107, "dopants": {"Gd": {"effective_coordination_number": 4.11, "oxygen_bond_angstrom": 2.183, "share_of_its_oxygens_on_Si": 0.57, "share_of_its_oxygens_on_Hf": 0.43}, "Ge": {"effective_coordination_number": 4.25, "oxygen_bond_angstrom": 1.782, "share_of_its_oxygens_on_Si": 0.4, "share_of_its_oxygens_on_Hf": 0.56}}, "Si_O_Si_bridges": 38, "oxygens_on_one_Si": 20, "O_O_bonds": 0}, "structure_from_the_learned_potentials": {"cell_angstrom": [10.5, 10.5, 29.0], "elements": "Si O Si O Si O Si Si O O O Si O Si O O O Si O O O O Si O Si O O O O Si O O O O O O Si Si Si Si Si O O O O O Si O O O O O O O O O Si O O O Si Si O O O Si O Si O O Si Si O O Hf Hf O O Hf O Hf O O O O Hf Hf O Hf O Hf O O Hf O O O O O Hf O Hf O O O O Hf O O O O Hf O O Hf O O Hf Hf O O Hf O Hf Hf O Hf O O O Hf O O O Hf O O O O O O Hf Hf O O O O O Ge O Gd Ge O O O O O Ge Ge Gd O Ge O O O Ge O", "tags": "01010000111111011111110110011001001011101000011110000010000101001101001012122112212112211222111221112121111122121111221112221212122122122212122211111111111111111111111", "positions_angstrom": [[3.743, 9.258, 7.181], [5.955, 3.111, 10.566], [0.996, 9.025, 6.339], [4.014, 1.536, 11.248], [5.669, 6.847, 7.347], [3.729, 0.395, 7.394], [1.188, 6.043, 6.02], [9.689, 3.949, 5.788], [10.136, 8.874, 11.636], [4.429, 6.971, 15.721], [5.976, 8.435, 13.879], [8.713, 1.414, 9.178], [5.165, 1.617, 16.754], [1.65, 4.253, 10.829], [6.398, 7.084, 8.772], [9.864, 2.698, 14.404], [5.626, 0.244, 12.641], [6.642, 9.863, 13.52], [0.462, 4.617, 9.776], [9.091, 0.297, 10.248], [7.154, 6.215, 15.338], [2.449, 5.401, 11.666], [3.985, 4.706, 6.141], [0.011, 0.985, 12.244], [4.648, 1.501, 12.826], [5.349, 4.508, 5.216], [6.988, 3.467, 7.049], [8.57, 2.912, 9.771], [3.829, 1.188, 14.28], [10.188, 5.199, 8.454], [9.614, 4.097, 7.416], [2.444, 5.702, 14.894], [8.946, 6.193, 8.739], [3.477, 3.138, 6.38], [1.686, 7.559, 10.195], [4.702, 2.614, 8.461], [7.076, 5.499, 16.79], [8.687, 8.282, 12.023], [4.418, 2.666, 10.114], [4.295, 1.884, 7.077], [7.5, 3.578, 10.818], [2.595, 9.152, 6.032], [4.532, 5.652, 7.392], [8.241, 4.316, 5.083], [0.747, 9.041, 7.95], [2.982, 3.539, 10.13], [9.947, 2.05, 15.921], [7.947, 7.696, 10.71], [0.264, 0.619, 15.711], [8.18, 1.117, 6.045], [0.695, 7.567, 5.673], [9.844, 1.242, 8.054], [0.072, 10.287, 5.851], [0.232, 5.026, 5.202], [1.278, 10.181, 10.162], [2.716, 5.594, 5.616], [6.854, 4.629, 5.898], [5.634, 1.477, 6.264], [7.288, 1.22, 8.456], [8.322, 3.212, 12.209], [9.772, 1.103, 6.403], [10.43, 10.358, 11.082], [5.046, 8.304, 6.844], [3.22, 8.6, 8.574], [7.38, 5.174, 10.538], [7.67, 6.51, 9.68], [6.85, 6.189, 6.408], [1.672, 8.837, 9.27], [0.929, 5.877, 7.631], [10.278, 2.436, 5.604], [3.864, 1.892, 15.786], [7.044, 1.832, 6.96], [4.273, 10.056, 18.377], [3.01, 3.068, 21.904], [2.592, 7.742, 14.508], [1.761, 6.559, 23.49], [5.864, 4.814, 23.914], [8.979, 8.649, 15.65], [2.762, 10.017, 19.728], [0.614, 4.81, 23.917], [1.762, 3.062, 23.49], [1.755, 1.262, 19.828], [8.259, 3.061, 21.905], [6.934, 8.284, 19.848], [6.306, 2.78, 18.978], [9.673, 8.31, 22.386], [7.011, 3.062, 23.491], [8.604, 1.556, 16.65], [2.634, 3.035, 19.83], [0.617, 8.31, 23.911], [4.424, 8.314, 22.386], [5.538, 10.063, 22.101], [1.572, 4.694, 19.977], [5.42, 4.641, 18.878], [8.329, 4.678, 17.465], [0.616, 1.312, 23.913], [8.258, 6.565, 21.904], [9.003, 1.397, 20.213], [7.122, 0.189, 14.783], [3.47, 5.252, 16.588], [3.057, 4.815, 23.863], [8.203, 6.528, 19.75], [0.287, 6.558, 22.101], [9.803, 6.889, 18.319], [4.075, 8.304, 20.25], [3.234, 8.307, 12.791], [7.913, 10.089, 16.473], [3.642, 3.702, 18.196], [0.289, 3.062, 22.1], [3.008, 10.061, 21.903], [1.522, 8.1, 19.784], [9.674, 4.81, 22.387], [4.936, 5.993, 13.17], [4.115, 4.819, 20.381], [8.144, 10.031, 19.836], [4.21, 6.454, 18.362], [8.308, 1.315, 23.862], [1.76, 10.06, 23.488], [2.647, 6.346, 19.752], [0.182, 3.213, 16.821], [3.582, 3.479, 15.503], [9.674, 1.312, 22.387], [5.866, 1.312, 23.916], [7.01, 6.563, 23.489], [8.162, 3.223, 19.81], [3.058, 8.312, 23.861], [5.415, 8.239, 18.477], [3.058, 1.314, 23.856], [6.938, 4.915, 20.184], [8.305, 4.813, 23.859], [4.424, 4.813, 22.387], [9.396, 4.781, 20.162], [8.309, 8.313, 23.863], [8.258, 10.064, 21.905], [10.416, 5.153, 17.179], [5.538, 3.062, 22.102], [3.009, 6.562, 21.904], [5.867, 8.315, 23.913], [0.715, 7.933, 14.157], [0.285, 10.061, 22.101], [6.816, 0.307, 18.628], [4.426, 1.312, 22.385], [7.012, 10.062, 23.492], [5.537, 6.564, 22.099], [5.057, 3.019, 13.064], [2.639, 1.361, 16.723], [7.872, 9.563, 12.527], [6.774, 6.464, 18.134], [1.66, 10.45, 16.472], [9.251, 9.613, 18.217], [3.469, 4.378, 13.424], [5.705, 6.856, 14.492], [9.459, 8.342, 20.313], [6.392, 8.896, 16.953], [4.312, 1.404, 20.055], [5.667, 4.674, 16.807], [1.322, 9.681, 18.064], [0.052, 8.466, 18.77], [9.935, 2.59, 12.68], [3.542, 7.19, 11.154], [0.9, 3.466, 12.078], [5.297, 1.209, 18.486], [1.805, 5.859, 17.625], [2.629, 9.24, 15.77], [9.953, 5.91, 15.505], [9.658, 7.413, 14.66], [8.766, 7.131, 13.159]]}, "structure_after_r2SCAN": {"cell_angstrom": [10.5, 10.5, 29.0], "elements": "Si O Si O Si O Si Si O O O Si O Si O O O Si O O O O Si O Si O O O O Si O O O O O O Si Si Si Si Si O O O O O Si O O O O O O O O O Si O O O Si Si O O O Si O Si O O Si Si O O Hf Hf O O Hf O Hf O O O O Hf Hf O Hf O Hf O O Hf O O O O O Hf O Hf O O O O Hf O O O O Hf O O Hf O O Hf Hf O O Hf O Hf Hf O Hf O O O Hf O O O Hf O O O O O O Hf Hf O O O O O Ge O Gd Ge O O O O O Ge Ge Gd O Ge O O O Ge O", "tags": "01010000111111011111110110011001001011101000011110000010000101001101001012122112212112211222111221112121111122121111221112221212122122122212122211111111111111111111111", "positions_angstrom": [[3.743, 9.258, 7.181], [5.953, 3.188, 10.543], [0.996, 9.025, 6.339], [3.939, 1.671, 11.222], [5.669, 6.847, 7.347], [3.729, 0.395, 7.394], [1.188, 6.043, 6.02], [9.689, 3.949, 5.788], [10.132, 8.996, 11.672], [4.268, 7.204, 15.61], [5.914, 8.603, 13.801], [8.711, 1.48, 9.171], [4.947, 1.859, 16.658], [1.663, 4.347, 10.784], [6.398, 7.084, 8.772], [9.869, 2.916, 14.392], [5.525, 0.385, 12.588], [6.59, 10.012, 13.407], [0.433, 4.611, 9.77], [9.128, 0.446, 10.304], [6.98, 6.342, 15.25], [2.42, 5.55, 11.556], [3.985, 4.706, 6.141], [0.091, 1.092, 12.278], [4.577, 1.659, 12.786], [5.349, 4.508, 5.216], [6.988, 3.467, 7.049], [8.532, 3.0, 9.699], [3.664, 1.411, 14.183], [10.188, 5.199, 8.454], [9.614, 4.097, 7.416], [2.316, 5.922, 14.746], [8.946, 6.193, 8.739], [3.477, 3.138, 6.38], [1.627, 7.624, 10.199], [4.702, 2.614, 8.461], [6.865, 5.714, 16.739], [8.67, 8.395, 11.99], [4.415, 2.763, 10.089], [4.295, 1.884, 7.077], [7.502, 3.648, 10.798], [2.595, 9.152, 6.032], [4.532, 5.652, 7.392], [8.241, 4.316, 5.083], [0.747, 9.041, 7.95], [3.005, 3.667, 10.077], [9.764, 2.285, 15.918], [8.002, 7.773, 10.655], [-0.016, 0.786, 15.733], [8.18, 1.117, 6.045], [0.695, 7.567, 5.673], [9.844, 1.242, 8.054], [0.072, 10.287, 5.851], [0.232, 5.026, 5.202], [1.286, 10.259, 10.142], [2.716, 5.594, 5.616], [6.854, 4.629, 5.898], [5.634, 1.477, 6.264], [7.288, 1.22, 8.456], [8.366, 3.264, 12.157], [9.772, 1.103, 6.403], [10.469, 10.468, 11.109], [5.046, 8.304, 6.844], [3.22, 8.6, 8.574], [7.383, 5.251, 10.576], [7.685, 6.556, 9.678], [6.85, 6.189, 6.408], [1.657, 8.891, 9.272], [0.929, 5.877, 7.631], [10.278, 2.436, 5.604], [3.661, 2.116, 15.687], [7.044, 1.832, 6.96], [3.995, 10.356, 18.276], [2.646, 3.384, 21.759], [2.434, 7.967, 14.452], [1.397, 6.876, 23.346], [5.501, 5.13, 23.769], [8.688, 8.756, 15.667], [2.468, 10.309, 19.6], [0.251, 5.127, 23.772], [1.398, 3.378, 23.345], [1.44, 1.542, 19.647], [7.896, 3.378, 21.76], [6.655, 8.589, 19.698], [5.988, 3.066, 18.918], [9.309, 8.626, 22.241], [6.648, 3.379, 23.346], [8.358, 1.833, 16.559], [2.293, 3.319, 19.676], [0.253, 8.627, 23.766], [4.06, 8.63, 22.241], [5.175, 10.38, 21.956], [1.216, 4.989, 19.646], [5.106, 4.922, 18.801], [8.063, 4.885, 17.525], [0.253, 1.629, 23.768], [7.895, 6.881, 21.759], [8.697, 1.722, 20.09], [7.112, 0.39, 14.619], [3.258, 5.496, 16.463], [2.694, 5.132, 23.718], [7.896, 6.84, 19.619], [-0.077, 6.875, 21.956], [9.555, 7.153, 18.258], [3.772, 8.596, 20.104], [3.063, 8.48, 12.73], [7.74, 10.336, 16.367], [3.361, 3.96, 18.08], [-0.074, 3.379, 21.955], [2.644, 10.378, 21.758], [1.228, 8.384, 19.72], [9.31, 5.126, 22.242], [4.835, 6.172, 13.055], [3.739, 5.12, 20.244], [7.877, 10.347, 19.712], [3.971, 6.736, 18.253], [7.945, 1.632, 23.717], [1.396, 10.377, 23.343], [2.364, 6.652, 19.584], [-0.04, 3.431, 16.882], [3.398, 3.706, 15.423], [9.31, 1.629, 22.242], [5.502, 1.628, 23.771], [6.646, 6.879, 23.344], [7.861, 3.537, 19.644], [2.695, 8.629, 23.716], [5.162, 8.548, 18.332], [2.694, 1.63, 23.711], [6.628, 5.233, 20.051], [7.942, 5.13, 23.714], [4.06, 5.13, 22.242], [9.08, 5.091, 20.065], [7.945, 8.629, 23.718], [7.894, 10.38, 21.76], [10.238, 5.368, 17.306], [5.174, 3.379, 21.957], [2.645, 6.879, 21.759], [5.503, 8.631, 23.768], [0.532, 8.175, 14.324], [-0.079, 10.378, 21.956], [6.515, 0.603, 18.597], [4.062, 1.629, 22.24], [6.648, 10.379, 23.347], [5.174, 6.881, 21.954], [5.045, 3.162, 13.027], [2.387, 1.619, 16.574], [7.789, 9.671, 12.395], [6.557, 6.797, 17.974], [1.476, 10.654, 16.345], [9.022, 9.927, 18.117], [3.371, 4.504, 13.323], [5.564, 7.039, 14.396], [9.149, 8.644, 20.192], [6.142, 9.267, 16.844], [3.969, 1.712, 19.949], [5.425, 4.934, 16.76], [1.124, 9.874, 17.927], [-0.214, 8.75, 18.673], [9.984, 2.702, 12.678], [3.562, 7.343, 11.112], [0.972, 3.57, 12.083], [5.004, 1.493, 18.399], [1.61, 6.211, 17.451], [2.545, 9.515, 15.66], [9.754, 6.061, 15.606], [9.477, 7.551, 14.721], [8.706, 7.266, 13.151]]}, "run_times": ["melt and quench of 2 cells with the learned potential PET-MAD, 64 runs (167 atoms): 2,115 to 6,260 s each on 4 vCPUs (AMD EPYC, Intel Xeon).", "r²SCAN relaxation in VASP, 127 runs (167 atoms): 898 to 16,058 s each on 16 vCPUs (AMD EPYC, Intel Xeon).", "HSE06 single point in VASP, 4 runs (167 atoms): 1,691 to 2,529 s each on 16 vCPUs (AMD EPYC).", "r²SCAN relaxation in VASP, with no result as it passed its time limit: 24,004 s on 16 vCPUs (AMD EPYC)."]}